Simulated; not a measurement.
{"formula": "Sc3VO6", "space_group": "R-3", "property": "relaxed structure and formation energy", "method": {"name": "r²SCAN+U (U = 1 eV on V)", "program": "dft", "known_error": "On oxides and halides with a U in our tests, it missed measured formation enthalpies by 0.03 eV per atom and volumes by 1% on average. Its competing phases and elements may have used any of our builds. Put on one zero, their energies agreed within 0.13 meV per atom in nine of ten, but about one magnetic run in fifty ended in another state."}, "notes": ["A learned potential took the relaxation's first steps, and DFT finished it. No distortion of lower symmetry was looked for, except any that an order of spins or orbitals brings, so the crystal may be unstable against one.", "The hull is built from a list of measured and predicted phases of these elements, in the same method. Most of those were relaxed by a learned potential and then loosely by DFT, which in a few left the potential's cell as it was.", "The energies of the metals with a U, and of O₂, F₂ and Cl₂, each have a shift that is fitted to measured formation enthalpies.", "A label such as V1 counts that element's sites, in the structure's order.", "The formation energy is relative to hcp Sc (ferromagnetic in r²SCAN, unlike the real metal; the moments lower that metal by about 40 meV per Sc atom), V's fitted energy and O₂'s fitted energy.", "Our list of phases has no other structure of this formula, so none was compared.", "In our tests on oxides, the gap in r²SCAN with a U missed measured ones by 0.5 eV on average, and was about as often too wide as too narrow.", "r²SCAN+U can choose the wrong magnetic order, or give one to a crystal that really has none."], "caution": "Some of these results are doubtful; see the notes after them.", "values": {"formation_energy_eV_per_atom": -3.586, "energy_above_hull_meV_per_atom": 3, "band_gap_eV": 1.39, "gap_is_direct": false, "least_direct_gap_eV": 1.41, "density_g_per_cm3": 4.07, "volume_Å3_per_atom": 11.5, "magnetic_order": "ferromagnetic", "kind_of_order_is_decided_in_this_method": false, "net_moment_μB_per_formula_unit": 2.0, "dimensions_of_bonding": 3, "is_polar": false, "nearest_neighbours_Å": {"V–O": 2.0, "Sc–O": 2.05}, "neighbours": {"Sc": "6 O at 2.05 to 2.19 Å", "V1": "6 O at 2.00 Å [VO₆ octahedron, angles 84 to 96°]", "V2": "6 O at 2.03 Å [VO₆ octahedron, angles 83 to 97°]", "O1": "1 V at 2.03 Å and 3 Sc (1 at 2.05, 1 at 2.17 and 1 at 2.19 Å)", "O2": "1 V at 2.00 Å and 3 Sc (1 at 2.09, 1 at 2.10 and 1 at 2.15 Å)"}, "shortest_distances_of_other_pairs_Å": {"Sc–V": 3.04, "Sc–Sc": 3.24}, "lowest_mixture_of_other_formulas": [{"formula": "Sc2O3", "space_group": "Ia-3", "share_of_atoms": 0.75, "formation_energy_eV_per_atom": -3.946, "structure_is_from": "the Materials Project"}, {"formula": "V2O3", "space_group": "C2/c", "share_of_atoms": 0.25, "formation_energy_eV_per_atom": -2.517, "structure_is_from": "the Materials Project"}], "energy_above_that_mixture_meV_per_atom": 3}, "structure": {"cell": {"a": 8.818, "c": 10.244}, "sites": [["Sc", "18f", 0.0427, 0.2678, 0.2046], ["V", "3a", 0, 0, 0], ["V", "3b", 0, 0, 0.5], ["O", "18f", 0.0243, 0.2101, 0.4002], ["O", "18f", 0.027, 0.1873, 0.8768]], "relaxed_in": "r²SCAN+U (U = 1 eV on V)", "before_relaxation": {"source": "a calculated one from the Alexandria database", "space_group": "R-3", "cell": {"a": 8.9, "c": 10.375}, "sites": [["Sc", "18f", 0.0423, 0.2675, 0.2056], ["V", "3a", 0, 0, 0], ["V", "3b", 0, 0, 0.5], ["O", "18f", 0.0245, 0.2115, 0.4002], ["O", "18f", 0.0269, 0.1873, 0.8754]]}}, "notes_on_the_results": {"notes": ["The lowest orders that were compared lie within 1 meV per magnetic atom of each other, so in this method the crystal would order only below about 10 K, if at all, unless other pairs of spins couple more strongly.", "Through its 6 O, Sc shares edges with 4 Sc and 2 V, and corners with 4 Sc (Sc–O–Sc 123 to 127°) and 2 V. Through its 6 O, each V shares edges with 6 Sc, and corners with 6 Sc.", "The relaxed crystal is itself among the listed phases, one from Alexandria.", "The magnetic order is undecided, since the lowest states are too close to rank with confidence.", "The gap depends on the order: in r²SCAN+U and on the same k-points, another state, with opposed spins and no net moment, has a gap that is 0.17 eV wider.", "Occupations of the d shells' natural orbitals, out of 1 for each spin, with U = 1 eV on V: V1, majority 0.97 × 2, 0.26 × 2, 0.13 and minority 0.23 × 2, 0.10, 0.08 × 2; V2, majority 0.98 × 2, 0.25 × 2, 0.11 and minority 0.21 × 2, 0.08 × 3.", "The electrons with a U may settle in several states, and this is the lowest that a search found in this cell.", "The band gap is indirect, from the zone-boundary point k = (0.5, 0.5, 0) to the zone-boundary point k = (0, 1, 0.5). Both edges of the gap belong to the majority spin. The least direct gap within one spin lies at the zone-boundary point k = (0.5, 0.5, 0). Here k is in the reciprocal axes of the conventional cell."]}, "run_times": {"relaxation_and_ground_state": ["The learned potential PET-OMat, first guess at the structure, which DFT may not use (20 atoms): 9 s on 4 vCPUs (AMD EPYC).", "r²SCAN+U single point, 10 runs (spin-polarised): from 6 s (20 atoms, 3×3×3 k-mesh, light settings) to 1.7 min (40 atoms, 108 k-points) on 4 vCPUs, summing to 4.2 min.", "r²SCAN+U single point, 8 runs (spin-polarised): from 14 s (40 atoms, 3×3×3 k-mesh, light settings) to 2.2 min (80 atoms, 54 k-points) on 16 vCPUs (AMD EPYC), summing to 6.0 min.", "r²SCAN+U search for the lowest filling of the orbitals, 2 runs (20 atoms, 3×3×3 k-mesh, spin-polarised, light settings): 13 to 88 s each on 4 vCPUs (Intel Xeon).", "r²SCAN+U relaxation (20 atoms, 54 k-points, spin-polarised, 5 steps): 30 s on 4 vCPUs (Intel Xeon 6975P-C).", "r²SCAN+U single point (20 atoms, 54 k-points, light settings): 14 s on 4 vCPUs (AMD EPYC).", "r²SCAN+U single point (20 atoms, 54 k-points, light settings): 17 s on 16 vCPUs (AMD EPYC).", "r²SCAN+U single point with band energies, 3 runs (20 atoms, 6×6×6 k-mesh, spin-polarised): from 37 s (bands at 40 k-points) to 58 s (bands at 15 k-points) on 4 vCPUs, summing to 2.3 min.", "Together these used 2.3 vCPU-hours."]}}